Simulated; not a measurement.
{"formula": "Ti3Zn", "space_group": "Pm-3n", "property": "relaxed structure and formation energy", "method": {"name": "r²SCAN", "program": "dft", "known_error": "On alloys and other crystals with few anions or none in our tests, it missed measured formation enthalpies by 0.05 eV per atom and volumes by 1.5% on average. Its competing phases and elements may have used any of our builds. Put on one zero, their energies agreed within 0.13 meV per atom in nine of ten, but about one magnetic run in fifty ended in another state."}, "notes": ["A learned potential took the relaxation's first steps, and DFT finished it. No distortion of lower symmetry was looked for, except any that an order of spins or orbitals brings, so the crystal may be unstable against one.", "The hull is built from a list of measured and predicted phases of these elements, in the same method. Most of those were relaxed by a learned potential and then loosely by DFT, which in a few left the potential's cell as it was.", "In our tests the cohesive energies of 22 transition metals missed by 0.4 eV per atom on average, and a compound carries its elements' errors in proportion.", "The states at the Fermi level are averaged over about 0.1 eV.", "The formation energy is relative to ω-Ti (lower in r²SCAN than its usual form) and hcp Zn."], "caution": "Some of these results are doubtful; see the notes after them.", "structure": {"cell": {"a": 5.036}, "sites": [["Ti", "6c", 0.25, 0, 0.5], ["Zn", "2a", 0, 0, 0]], "relaxed_in": "r²SCAN", "before_relaxation": {"source": "a calculated one from the Open Quantum Materials Database", "space_group": "Pm-3n", "cell": {"a": 5.03}, "sites": [["Ti", "6c", 0.25, 0, 0.5], ["Zn", "2a", 0, 0, 0]]}}, "values": {"formation_energy_eV_per_atom": -0.125, "energy_above_hull_meV_per_atom": 10, "cohesive_energy_eV_per_atom": 4.01, "band_gap_eV": 0.0, "states_at_fermi_level_per_eV_per_atom": 0.94, "unenhanced_sommerfeld_coefficient_mJ_per_K2_per_mol_of_atoms": 2.21, "density_g_per_cm3": 5.43, "volume_Å3_per_atom": 15.97, "magnetic_order": "antiferromagnetic", "kind_of_order_is_decided_in_this_method": false, "net_moment_μB_per_formula_unit": 0.0, "dimensions_of_bonding": 3, "is_polar": false, "nearest_neighbours_Å": {"Ti–Ti": 2.52, "Ti–Zn": 2.82}, "neighbours": {"Ti": "10 Ti (2 at 2.52 and 8 at 3.08 Å) and 4 Zn at 2.82 Å", "Zn": "12 Ti at 2.82 Å [icosahedron]"}, "lowest_mixture_of_other_formulas": [{"formula": "Ti2Zn", "space_group": "I4/mmm", "share_of_atoms": 0.75, "formation_energy_eV_per_atom": -0.18, "structure_is_from": "the Materials Project"}, {"formula": "Ti", "share_of_atoms": 0.25}], "energy_above_that_mixture_meV_per_atom": 10}, "notes_on_the_results": {"notes": ["Another structure of this formula, one from the Materials Project in space group Pm-3m, lies 13 meV per atom above the crystal.", "The relaxed crystal is itself among the listed phases, one built by analogy with a form of Ti₃Hg.", "The magnetic order is undecided, since the lowest states are too close to rank with confidence. DFT often gives a metal weak moments that the real one lacks, so this one's may not be real."]}, "run_times": {"relaxation_and_ground_state": ["The learned potential PET-MAD, first guess at the structure, which DFT may not use (8 atoms): 14 s on 4 vCPUs (Intel Xeon).", "r²SCAN single point, 11 runs (8 atoms): from 6 s (500 k-points, light settings) to 58 s (500 k-points, spin-polarised, light settings) on 4 vCPUs (AMD EPYC), summing to 4.1 min.", "r²SCAN single point, 3 runs (16 atoms, spin-polarised, light settings): from 14 s (6×6×6 k-mesh) to 16 s (250 k-points) on 16 vCPUs (AMD EPYC), summing to 46 s.", "r²SCAN relaxation (8 atoms, 500 k-points, spin-polarised, 4 steps): 10 s on 16 vCPUs (AMD EPYC).", "r²SCAN single point (16 atoms, 432 k-points, spin-polarised): 32 s on 16 vCPUs (AMD EPYC).", "r²SCAN single point with band energies (16 atoms, 432 k-points, bands at 108 k-points, spin-polarised): 46 s on 16 vCPUs (AMD EPYC).", "Together these used 53 vCPU-minutes."]}}